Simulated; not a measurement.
{"step": "Al(CH3CH(CH2)CH3)2* + ScBr3* → Al(CH3CH(CH2)CH3)2Br* + ScBr2*", "abbreviations": {"CH3CH(CH2)CH3": "isobutyl, C4H9"}, "face": "Al₃Sc(111)", "about": "Part of a network of reactions for the thermal atomic layer deposition of Al3Sc on itself. The slab was cut from the crystal at rev-vdW-DF2's lattice (a = 4.094 Å), and is 7.3 Å thick, with its lowest 50% of atoms held and Al and Sc outermost. In rev-vdW-DF2 it had the lowest surface energy of 9 endings of 5 low-index faces that aren't polar, each in its smallest cell, at chemical potentials midway between those of the film's equilibria with its two neighbouring solids. In rev-vdW-DF2's tests of this slab with Cl, CO and an adatom, a finer k-mesh than the energies' moved an energy of adsorption by up to 0.03 eV (2.3%), a wider cell (where the site was the same) by 0.04 eV (2.8%), and more held layers by 0.11 eV (7.6%), where the percentages are of those energies' mean size.", "method": "Plane-wave PAW DFT in our DFT code. rev-vdW-DF2 made the structures and vibrations, from starts that learned potentials proposed, and r²SCAN+rVV10, optB88-vdW and RPBE are single points on those structures. optB88-vdW is close kin to rev-vdW-DF2, so their agreement shows little, and RPBE has no dispersion, so it binds large fragments too weakly. A star marks what is adsorbed. Each fragment is alone in its cell on a clean face, where a film that grows is crowded and rough. Energies are electronic, with no zero-point energy unless they say so. The slab is Al84Sc28, with its lowest 56 atoms held, in a cell of 2.03 nm² by 25 Å, with a dipole correction. Its k-mesh is 2×2 shifted for structures and 2×2 shifted for energies, which are extrapolated from a Gaussian smearing of 0.2 eV. Each energy had a search for lower electronic states. rev-vdW-DF2's also tested for a magnet, and the other methods have spin only where it found one. Wavenumbers are with the slab held still, so by the reduced mass the stretch of a bond to one of its atoms is too low, by up to about half where that atom is much the lighter. Reactants and products are each at their lowest found, and apart, from runs that aren't among those timed here. For a metal complex that any cycle doses, a whole silane, H2, O2, O3 and N2O, that is only among the forms in which it lands from the gas. Atoms count as bonded within 1.22 times the sum of their covalent radii plus 0.1 Å, and hollows of different stacking aren't told apart.", "search": "The learned potential PET-MAD began 18 scans and 40 guesses with the bonds half made, and refined the lowest, which it also tried at 24 other places. Another learned potential climbed from 32 copies of the lowest tops. DFT tried 3 of the lowest paths, and a lower one may exist. Moves between sites and conformers are taken to be faster than the step. One calculator jumped between all these structures, which is the likely cause of any warning on its trajectory's energy.", "known_errors": ["Against 15 barriers of small molecules on Ru, Rh, Ir and NiAl, derived from measurements (three are those of functionals that match molecular beams, one of them RPBE), the mean absolute error was 0.41 eV (46% of the mean size) in rev-vdW-DF2, 0.50 (55%) in r²SCAN+rVV10, 0.35 (39%) in optB88-vdW and 0.16 (18%) in RPBE. On average rev-vdW-DF2 put the 7 from the gas 0.56 eV (77%) too low, the 5 splittings on the surface 0.29 eV (31%) too low and the 3 recombinations 0.28 eV (22%) too high. In rev-vdW-DF2, 29 differences between them of over 0.2 eV (0.87 on average) were 58% off, and 86% had the right sign. So rev-vdW-DF2 missed our pass mark (0.2 eV and 25%, with differences under 50% off and 85% right in sign). RPBE met it. Trends between faces are barely tested. No measured case had a halogen, a precursor or a large ligand, or was on Mo or a silicide.", "In all 26 whole reactions that were checked against tabulated enthalpies (of metal halides, carbonyls and RuO₄), all four methods put the way from the gaseous precursor to the film too far uphill, by a mean 1.6 to 1.9 eV a molecule (47% to 57% of the mean size). Their spread doesn't show this error, and how it's shared among the steps is unknown.", "A random 162 steps were searched again on PET-MAD alone, about three times as hard and from another seed. In rev-vdW-DF2 its top was over 0.1 eV lower (about 14% of a typical barrier) in 24, and that much higher in 11. Only 10 of the lower ones were converged saddles that lead to the products, and those were at most 0.5 eV lower.", "As a test of the program alone, VASP made r²SCAN+rVV10 single points on the same structures for 1099 steps of smaller fragments without spin. Its barriers differed from our DFT code's by a mean 0.004 eV (0.6% of their mean size), and by at most 0.03."], "outcome": "In DFT a rough band between a minimum of the reactants and one of the products showed no saddle above both, so the top is the highest minimum on it.", "top_above_the_reactants_eV": {"rev-vdW-DF2": 0.9, "r²SCAN+rVV10": 0.96, "optB88-vdW": 0.9, "RPBE": 1.03, "range": "0.13 eV, 14% of their mean size (0.06 eV without RPBE)"}, "reaction_energy_eV": {"rev-vdW-DF2": 0.82, "r²SCAN+rVV10": 0.86, "optB88-vdW": 0.84, "RPBE": 0.9, "range": "0.08 eV, 9% of their mean size (0.04 eV without RPBE)", "signs": "agree"}, "rates": {"about": "By transition-state theory, at kT/h over the highest in free energy of the top and the two sides, with no tunnelling, diffusion or count of equivalent paths. Where two fragments meet, a constant is per site, and is to be multiplied by both coverages. The adsorbate's atoms vibrate harmonically on a rigid slab, with imaginary modes and those under 50 cm⁻¹ raised to that, which understates the entropy of what is loosely bound.", "°C": [200, 300, 400], "forward": {"rev-vdW-DF2_zero_point_change_to_the_top_eV": -0.01, "rev-vdW-DF2_prefactor_over_the_top_at_300_°C_per_s": "3.3e+13", "log10_rate_constant_per_s": {"rev-vdW-DF2": [4.0, 5.6, 6.7], "r²SCAN+rVV10": [3.3, 5.2, 6.5], "optB88-vdW": [3.9, 5.5, 6.6], "RPBE": [2.6, 4.6, 6.0], "range": [1.4, 1.0, 0.7], "range_without_RPBE": [0.7, 0.4, 0.2]}}, "backward": {"rev-vdW-DF2_zero_point_change_to_the_top_eV": -0.01, "rev-vdW-DF2_prefactor_over_the_top_at_300_°C_per_s": "6.3e+13", "log10_rate_constant_per_s": {"rev-vdW-DF2": [13.0, 13.1, 13.1], "r²SCAN+rVV10": [12.7, 13.0, 13.1], "optB88-vdW": [13.0, 13.1, 13.1], "RPBE": [12.4, 12.7, 12.9], "range": [0.6, 0.4, 0.2], "range_without_RPBE": [0.3, 0.1, 0.0]}}}, "in_rev-vdW-DF2": {"apart": {"Al(CH3CH(CH2)CH3)2*": "Al to 2 Al and 1 Sc; C to 1 Sc; H to 1 Sc", "ScBr3*": "Sc to 3 Al; Br to 1 Sc (×3)", "Al(CH3CH(CH2)CH3)2Br*": "Al to 2 Al and 1 Sc; Br to 1 Sc", "ScBr2*": "Sc to 3 Al and 2 Sc; Br to 1 Sc (×2)"}, "along_the_path": {"before": {"eV_against_the_top_on_the_structures_mesh": -0.92, "parting_Sc28–Br29_Å": 2.64, "forming_Al1–Br29_Å": 4.64, "bonded": "Al to 2 Al and 1 Sc; C to 1 Sc; H to 1 Sc; Sc to 3 Al; Br to 1 Sc (×3)"}, "top": {"eV_against_the_top_on_the_structures_mesh": 0.0, "parting_Sc28–Br29_Å": 4.36, "forming_Al1–Br29_Å": 2.75, "bonded": "Al to 2 Al and 1 Sc; H to 1 Sc; Sc to 3 Al and 2 Sc; Br to 1 Al and 1 Sc; Br to 1 Sc (×2)"}, "after": {"eV_against_the_top_on_the_structures_mesh": 0.0, "parting_Sc28–Br29_Å": 4.36, "forming_Al1–Br29_Å": 2.75, "bonded": "Al to 2 Al and 1 Sc; H to 1 Sc; Sc to 3 Al and 2 Sc; Br to 1 Al and 1 Sc; Br to 1 Sc (×2)"}}, "at_the_top": {"bonds_to_the_slab_Å": {"Al1–Al(s)": [2.66, 3.04], "Al1–Sc(s)": [3.02], "H17–Sc(s)": [2.27], "Sc28–Al(s)": [2.72, 2.89, 2.9], "Sc28–Sc(s)": [3.64, 3.65], "Br29–Al(s)": [2.86], "Br29–Sc(s)": [2.9], "Br30–Sc(s)": [2.8], "Br31–Sc(s)": [2.8]}, "own_bonds_Å": {"Al1–C2": 2.0, "C2–C5": 1.54, "C5–C7": 1.53, "C5–C11": 1.53, "Al1–C15": 2.01, "C15–C18": 1.55, "C18–C20": 1.53, "C18–C24": 1.53, "Al1–Br29": 2.75, "Sc28–Br30": 2.59, "Sc28–Br31": 2.59}, "bader_charge_e": -0.69, "bader_charges_e": {"Al1": 1.59, "C2": -0.65, "C5": 0.09, "C7": 0.02, "C11": 0.02, "C15": -0.7, "C18": 0.09, "C20": 0.01, "C24": 0.02, "Sc28": 1.39, "Br29": -0.77, "Br30": -0.69, "Br31": -0.69}, "work_function_eV": {"clean": 4.43, "with_it": 4.27}, "d_band_centre_of_the_bonded_atoms_when_clean_eV": 1.96, "largest_move_of_a_slab_atom_Å": 0.33, "wavenumbers_cm-1": "34 37 40 43 47 54 58 60 64 69 72 77 84 93 95 98 100 115 120 160 177 201 235 241 242 243 256 270 280 328 346 363 382 409 428 570 578 613 651 802 811 880 900 925 935 940 942 1002 1008 1050 1056 1127 1146 1152 1168 1174 1229 1239 1261 1296 1306 1332 1346 1346 1363 1366 1381 1425 1427 1432 1433 1444 1445 1449 1450 2654 2713 2870 2875 2895 2907 2917 2920 2922 2926 2974 2984 2985 2987 2989 2999 3000 3008", "structure_Å": "Al1 0.00 0.00 2.21; C2 -0.40 1.50 3.47; H3 -1.51 1.44 3.48; H4 -0.08 1.20 4.49; C5 0.02 2.95 3.22; H6 0.02 3.12 2.11; C7 -0.98 3.95 3.82; H8 -0.68 4.99 3.62; H9 -1.99 3.79 3.41; H10 -1.03 3.82 4.92; C11 1.44 3.24 3.72; H12 2.18 2.59 3.24; H13 1.73 4.28 3.53; H14 1.49 3.07 4.81; C15 -1.00 -1.65 2.80; H16 -1.95 -1.18 3.10; H17 -1.31 -2.45 2.09; C18 -0.42 -2.41 4.02; H19 -0.03 -1.66 4.74; C20 0.73 -3.33 3.63; H21 0.37 -4.12 2.95; H22 1.54 -2.80 3.12; H23 1.16 -3.83 4.51; C24 -1.53 -3.20 4.73; H25 -2.34 -2.54 5.07; H26 -1.14 -3.75 5.60; H27 -1.96 -3.94 4.03; Sc28 5.65 -3.35 1.98; Br29 2.75 -0.11 2.36; Br30 3.91 -5.10 2.78; Br31 8.10 -3.54 2.79; Sc(s) -1.03 -1.73 -0.05; Al(s) -0.49 1.12 -0.14; Al(s) 1.66 -0.89 -0.17; Sc(s) 3.42 -5.50 0.06; Sc(s) 8.74 -3.62 0.07; Al(s) 3.85 -2.68 -0.21; Al(s) 6.64 -1.62 -0.12; Al(s) 6.15 -4.75 -0.30; Sc(s) 4.39 0.15 -0.01"}}, "notes": ["Whatever has over nine atoms other than H is in a wider cell than the rest. Each energy is taken against its own cell's clean slab.", "Another path has a saddle in rev-vdW-DF2, at +0.54 eV from this top."], "run_times": ["a search for a fragment's poses with the learned potential PET-MAD (139 atoms): 1,312 s on 16 vCPUs (AMD EPYC).", "a search for a step's saddles with the learned potential PET-MAD (143 atoms): 3,988 s on 16 vCPUs (AMD EPYC).", "rev-vdW-DF2 search for a saddle and its ends in our DFT code, with the learned potential PET-MAD choosing the steps, 2 runs (143 atoms): 2,611 to 9,754 s each on 16 vCPUs (Intel Xeon).", "rev-vdW-DF2 relaxation of a slab in our DFT code (112 atoms): 53 s on 16 vCPUs (AMD EPYC).", "rev-vdW-DF2 single point on a slab in our DFT code, with a search for lower electronic states, 3 runs (112 to 143 atoms): 30 to 324 s each on 16 vCPUs (AMD EPYC, Intel Xeon).", "r²SCAN+rVV10 single point on a slab in our DFT code, with a search for lower electronic states, 2 runs (112 to 143 atoms): 118 to 126 s each on 16 vCPUs (AMD EPYC).", "optB88-vdW single point on a slab in our DFT code, with a search for lower electronic states, 2 runs (112 to 143 atoms): 43 to 46 s each on 16 vCPUs (AMD EPYC).", "RPBE single point on a slab in our DFT code, with a search for lower electronic states, 2 runs (112 to 143 atoms): 31 to 40 s each on 16 vCPUs (AMD EPYC).", "searches for saddles and their ends with a learned potential, and not DFT (143 atoms): 58 s on one shared H100.", "rev-vdW-DF2 force constants of an adsorbate by finite differences in our DFT code, 6 runs (143 atoms): 658 to 1,221 s each on 16 vCPUs (AMD EPYC, Intel Xeon)."]}